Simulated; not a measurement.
{"formula": "TiVMoRh", "space_group": "F-43m", "property": "Bader charges", "method": {"name": "r²SCAN, with Bader's analysis of the density", "program": "our DFT code", "known_error": "In our tests on over 100 crystals, our DFT code's and VASP's mean charges of an element differed by 0.01 e in the median, and by about 0.3 e at most, in perchlorates, where our DFT code's match a calculation with all the electrons."}, "notes": ["A Bader charge is not an oxidation state: in a salt it's usually smaller, and in an alloy it also counts how the atoms share the space.", "Our own script averages the atoms' charges, and gives any maximum of the density on a bond between two like atoms of a non-metal or metalloid to those atoms.", "Electrons between the atoms, as in an electride, count as an atom's unless the density has a maximum there."], "values": {"mean_charges_e": {"Ti": 1.33, "V": 0.92, "Mo": -0.6, "Rh": -1.64}, "mean_basin_volumes_Å3": {"Ti": 9.3, "V": 10.4, "Mo": 18.0, "Rh": 19.7}}, "structure": {"cell": {"a": 6.126}, "sites": [["Ti", "4a", 0, 0, 0], ["V", "4b", 0.5, 0.5, 0.5], ["Mo", "4c", 0.25, 0.25, 0.25], ["Rh", "4d", 0.75, 0.75, 0.75]], "relaxed_in": "r²SCAN", "starting_structure": "a calculated one from the Alexandria database"}, "ground_state": {"method": "r²SCAN", "program": "our DFT code", "energy_above_hull_meV_per_atom": 52, "magnetic_order": "none"}, "run_times": {"this_property": ["Our DFT code, r²SCAN single point with Bader charges (4 atoms, 15×15×15 k-mesh): 15 s on 4 vCPUs (AMD EPYC)."]}}